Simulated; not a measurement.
{"formula": "CaZrCu2", "space_group": "P4/mmm", "property": "altermagnetism and spin splitting", "method": {"name": "r²SCAN", "program": "dft", "known_error": "Its classing of a given order agreed with a second analysis for all 137 antiferromagnets in our tests, so it is as sure as the calculated order and structure."}, "caution": "The crystal's structure or ground state is in some doubt; see the notes after the results.", "structure": {"cell": {"a": 3.363, "c": 6.919}, "sites": [["Ca", "1a", 0, 0, 0], ["Zr", "1b", 0, 0, 0.5], ["Cu", "2h", 0.5, 0.5, 0.2993]], "relaxed_in": "r²SCAN", "starting_structure": "a calculated one from the Alexandria database"}, "values": {"is_altermagnet": false, "largest_spin_moment_within_a_sphere_μB": 0.18}, "ground_state": {"method": "r²SCAN", "program": "dft", "energy_above_hull_meV_per_atom": 77, "magnetic_order": "antiferromagnetic", "kind_of_order_is_decided_in_this_method": false}, "notes_on_the_results": {"notes": ["In the calculated order, spins are parallel out to 6.73 Å, and opposed in all of the Zr–Zr pairs at 6.92 Å and in none at 7.52 Å. The real crystal's pattern can be another.", "It isn't an altermagnet, since a translation takes one spin's atoms to the other's, which makes the two spins' bands the same at every k-point. None of the orders that were searched is one.", "The remaining notes are on the crystal's structure and ground state.", "The magnetic order is undecided, since the lowest states are too close to rank with confidence. DFT often gives a metal weak moments that the real one lacks, so this one's may not be real."]}}